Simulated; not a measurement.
{"material": "amorphous In₈₅Ge₁₅ oxide", "family": "amorphous oxide semiconductors", "design": {"base": "In", "second": "Ge", "second_percent": 15, "third": null, "third_percent": 0, "fourth": null, "fourth_percent": 0}, "nominal_atomic_percent": {"Ge": 5.83, "In": 33.01, "O": 61.17}, "method": "One cell of this glass, which learned potentials quenched from the melt and DFT then relaxed. One cell's values scatter about the glass's. Springs kept the hot anions from pairing. So fast a quench leaves more disorder than a real glass has, and the composition may really crystallise or unmix. VASP then calculated the cells in r²SCAN+rVV10 at one k-point, without spin. A cell counts as relaxed if no force is over 0.15 eV/Å. A learned potential proposes how the ions follow a strain or a field, and directions in which it slides are pinned. That can leave one cell's modulus a fifth too high. The moduli are Voigt's averages, an upper bound. Neighbours are counted within 1.32 times the cation's usual distance to its three nearest anions, and their means are over the cations. The mean bond length averages each kind of bond's median. The formation energy is from the elements' crystals and molecules, whose runs had their own cutoff and k-meshes, with no correction. The electrons' responses are plain r²SCAN's. The spectrum is of independent electrons on a finer mesh, with the empty bands raised by HSE06's shift. Tauc's line is fitted where α is 30,000 to 200,000 per cm, and no gap is given where it ends well below the cells' lowest transitions. The index is at 633 nm, from ε∞ in a finite field, with that spectrum's dispersion.", "check_against_measurements": {"summary": "Against measurements on dense films and bulk glasses of oxides and oxynitrides, this method's mean error, and its root-mean-square error in a change, were: density 1% low and 5% (45 cases); Young's modulus 18% low and 21% (29 cases); index 1% high and 3% (34 cases); dielectric constant κ 3% low and 37% (76 cases); Tauc gap 13% low and 23% (31 cases, and 1 with no value). Over amorphous materials of all sorts, they were 1% high and 2% for 50 bond lengths, and 1% high and 13% for 53 coordination numbers. No formation energy or thermal conductivity was compared.", "properties": {"density": {"bar": "met", "least_change_taken_as_resolved": "12%"}, "Young's modulus": {"bar": "missed, with an error in a change of 21% (23% among films), against a bar of 11% and 64% for predicting no change", "least_change_taken_as_resolved": "26%"}, "refractive index": {"bar": "missed, with an error in a change of 4.1% among films, against a bar of 3.5% and 19% for predicting no change", "least_change_taken_as_resolved": "7%"}, "dielectric constant κ": {"bar": "missed, with an error in a change of 37% (45% among films), against a bar of 15% and 90% for predicting no change", "least_change_taken_as_resolved": "57%"}, "mean bond length": {"bar": "missed, with an error in a change of 2.7% among films, against a bar of 2% and 22% for predicting no change", "least_change_taken_as_resolved": "4%"}, "mean coordination number": {"bar": "missed, with an error in a change of 13% (15% among films), against a bar of 10% and 69% for predicting no change", "least_change_taken_as_resolved": "17%"}}}, "atoms_in_the_cell": {"Ge": 6, "In": 34, "O": 63}, "density_g_per_cm3": 6.54, "youngs_modulus_gpa": 108.225, "mean_coordination": 5.55, "mean_bond_length_angstrom": 2.126, "formation_energy_ev_per_atom": -1.794, "bulk_modulus_gpa": 114.287, "shear_modulus_gpa": 40.317, "failures": [], "structure_from_the_learned_potential": {"cubic_cell_side_angstrom": 11.094, "positions_angstrom": {"Ge": [[9.148, 7.375, 7.64], [0.52, 7.969, 1.219], [3.411, 8.621, 2.526], [2.031, 5.17, 4.469], [5.194, 3.075, 8.497], [4.937, 4.848, 3.512]], "In": [[8.014, 1.419, 0.279], [9.476, 10.43, 7.851], [2.16, 2.663, 9.886], [0.252, 2.471, 3.287], [7.29, 4.722, 5.947], [9.057, 2.006, 6.049], [0.689, 10.246, 4.346], [8.002, 4.599, 9.151], [2.086, 0.244, 1.059], [8.028, 4.05, 2.799], [4.837, 2.2, 1.432], [10.336, 2.105, 9.263], [1.111, 7.306, 6.483], [2.323, 5.361, 1.318], [1.944, 10.546, 7.614], [4.673, 10.958, 9.985], [8.061, 9.681, 5.151], [5.283, 5.223, 11.049], [2.798, 7.845, 9.794], [4.513, 8.083, 5.678], [5.801, 10.839, 7.081], [3.647, 5.318, 7.243], [0.5, 5.597, 9.292], [6.396, 7.835, 8.407], [10.053, 6.658, 3.52], [10.576, 10.421, 10.683], [3.586, 0.268, 4.714], [8.356, 7.321, 11.071], [6.386, 1.504, 3.893], [5.882, 10.086, 1.87], [9.196, 9.775, 2.47], [10.184, 4.623, 0.691], [1.183, 2.475, 6.636], [6.897, 7.057, 2.965]], "O": [[9.821, 3.226, 2.153], [0.552, 6.129, 4.796], [0.987, 7.245, 10.659], [9.776, 10.787, 4.344], [3.919, 9.621, 1.144], [11.033, 8.597, 2.955], [10.764, 2.873, 5.198], [0.149, 9.878, 8.774], [3.695, 6.486, 11.034], [5.283, 1.349, 8.512], [4.95, 8.225, 3.392], [6.013, 9.802, 8.906], [4.879, 3.139, 3.544], [3.472, 1.313, 11.066], [7.705, 2.907, 4.67], [9.38, 8.694, 6.518], [3.856, 9.977, 6.419], [9.573, 5.738, 10.042], [2.432, 4.111, 5.861], [0.104, 6.21, 1.772], [7.057, 8.433, 1.314], [0.662, 1.294, 10.71], [9.888, 8.554, 0.642], [5.302, 1.054, 5.566], [3.059, 9.794, 9.315], [1.045, 9.273, 6.187], [8.536, 5.855, 1.62], [2.277, 1.445, 8.132], [6.964, 2.477, 1.866], [1.506, 4.125, 3.087], [2.952, 6.631, 5.589], [10.488, 1.208, 7.369], [6.088, 0.483, 0.359], [8.419, 5.518, 4.272], [3.894, 3.916, 0.817], [1.754, 0.715, 5.524], [9.435, 0.216, 1.18], [3.647, 3.87, 8.907], [4.645, 0.601, 2.833], [3.396, 5.638, 3.3], [6.216, 3.618, 9.866], [10.604, 6.46, 7.566], [7.755, 6.288, 7.421], [6.427, 8.844, 6.209], [8.476, 8.155, 3.723], [7.227, 10.678, 3.377], [2.093, 6.486, 8.243], [1.108, 4.313, 11.003], [5.765, 5.773, 4.779], [5.964, 5.345, 2.122], [6.764, 6.324, 10.032], [2.693, 9.626, 3.764], [1.264, 0.766, 2.843], [8.518, 8.308, 9.021], [4.642, 7.129, 7.665], [2.215, 7.488, 1.99], [7.937, 0.191, 6.602], [8.986, 0.455, 9.627], [5.497, 4.108, 7.093], [1.113, 9.62, 0.679], [0.556, 3.59, 8.49], [8.987, 3.154, 10.507], [8.344, 3.539, 7.392]]}}, "structure_relaxed_by_dft": {"cubic_cell_side_angstrom": 11.073, "positions_angstrom": {"Ge": [[9.139, 7.351, 7.615], [0.505, 7.953, 1.229], [3.401, 8.6, 2.511], [2.026, 5.183, 4.465], [5.19, 3.057, 8.492], [4.921, 4.825, 3.524]], "In": [[7.993, 1.423, 0.267], [9.466, 10.393, 7.842], [2.16, 2.663, 9.873], [0.244, 2.467, 3.295], [7.284, 4.701, 5.94], [9.051, 1.974, 6.024], [0.688, 10.246, 4.333], [7.986, 4.586, 9.136], [2.086, 0.241, 1.052], [8.001, 4.045, 2.791], [4.828, 2.197, 1.423], [10.302, 2.11, 9.227], [1.115, 7.315, 6.483], [2.314, 5.35, 1.318], [1.939, 10.536, 7.607], [4.667, 10.923, 9.977], [8.049, 9.663, 5.145], [5.269, 5.207, 11.026], [2.776, 7.852, 9.82], [4.511, 8.062, 5.651], [5.794, 10.812, 7.07], [3.644, 5.308, 7.234], [0.503, 5.585, 9.268], [6.381, 7.807, 8.383], [10.032, 6.664, 3.543], [10.558, 10.409, 10.668], [3.59, 0.283, 4.706], [8.34, 7.316, 11.037], [6.386, 1.496, 3.878], [5.869, 10.056, 1.865], [9.18, 9.779, 2.469], [10.159, 4.619, 0.693], [1.189, 2.482, 6.625], [6.886, 7.036, 2.94]], "O": [[9.795, 3.226, 2.161], [0.536, 6.13, 4.805], [0.974, 7.212, 10.654], [9.752, 10.814, 4.353], [3.915, 9.58, 1.106], [11.013, 8.609, 2.965], [10.738, 2.893, 5.201], [0.158, 9.831, 8.769], [3.701, 6.494, 11.038], [5.281, 1.327, 8.501], [4.948, 8.21, 3.374], [6.001, 9.765, 8.897], [4.849, 3.111, 3.556], [3.471, 1.311, 11.042], [7.697, 2.905, 4.663], [9.384, 8.663, 6.483], [3.852, 9.956, 6.398], [9.555, 5.74, 10.015], [2.436, 4.111, 5.856], [0.069, 6.204, 1.79], [7.027, 8.408, 1.288], [0.663, 1.285, 10.672], [9.859, 8.554, 0.648], [5.315, 1.052, 5.555], [3.05, 9.784, 9.295], [1.042, 9.28, 6.173], [8.485, 5.841, 1.593], [2.303, 1.451, 8.114], [6.944, 2.469, 1.863], [1.491, 4.125, 3.089], [2.936, 6.63, 5.565], [10.49, 1.181, 7.347], [6.085, 0.475, 0.356], [8.386, 5.522, 4.264], [3.871, 3.903, 0.813], [1.754, 0.747, 5.489], [9.417, 0.237, 1.18], [3.652, 3.874, 8.908], [4.634, 0.586, 2.816], [3.393, 5.634, 3.286], [6.213, 3.586, 9.874], [10.591, 6.427, 7.538], [7.742, 6.266, 7.399], [6.422, 8.818, 6.197], [8.455, 8.148, 3.706], [7.218, 10.649, 3.369], [2.102, 6.492, 8.241], [1.101, 4.3, 10.988], [5.741, 5.761, 4.79], [5.946, 5.313, 2.126], [6.746, 6.304, 10.002], [2.694, 9.628, 3.738], [1.242, 0.762, 2.821], [8.511, 8.304, 8.99], [4.647, 7.1, 7.619], [2.193, 7.464, 2.004], [7.924, 0.182, 6.602], [8.962, 0.452, 9.604], [5.502, 4.092, 7.089], [1.125, 9.591, 0.665], [0.563, 3.585, 8.468], [8.971, 3.154, 10.493], [8.344, 3.507, 7.388]]}}, "run_times": ["melt and quench on the learned potential PET-MAD-S 1.6 (with VASP's single points, to correct its pressure), 6 runs (103 atoms): 2,608 to 4,383 s each on 16 vCPUs (AMD EPYC, Intel Xeon).", "r²SCAN+rVV10 relaxation in VASP, 6 runs (103 atoms): 810 to 4,947 s each on 16 vCPUs (AMD EPYC, Intel Xeon).", "r²SCAN response to a field in VASP, 4 runs (103 atoms): 1,202 to 3,945 s each on 16 vCPUs (AMD EPYC, Intel Xeon).", "r²SCAN+rVV10 force constants in VASP, 4 runs (103 atoms): 1,334 to 2,073 s each on 16 vCPUs (AMD EPYC, Intel Xeon).", "r²SCAN+rVV10 elastic constants in VASP, 6 runs (103 atoms): 2,279 to 4,012 s each on 16 vCPUs (AMD EPYC, Intel Xeon).", "HSE06 levels in VASP, 4 runs (103 atoms): 304 to 549 s each on 16 vCPUs (AMD EPYC, Intel Xeon).", "r²SCAN optical spectrum in VASP, 4 runs (103 atoms): 1,552 to 2,577 s each on 16 vCPUs (AMD EPYC, Intel Xeon)."]}